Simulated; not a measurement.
{"formula": "CaSb2O6", "space_group": "P-31m", "property": "doping limits", "method": {"name": "r²SCAN supercells of the charged native defects, at one k-point, corrected for their size, and set against HSE06's band edges", "program": "VASP 6.6.1, with our DFT code for the band edges and the permittivity, and pydefect 0.10.1 for the correction", "known_error": "Where two crystals' limits differed by 0.75 eV or more, the one with the lower value had reached the higher measured carrier density in 26 of 26 p-type pairs, mostly against three oxides, and 36 of 47 n-type ones, and in wide gaps the limits can be too hopeful by 0.7 eV or more."}, "notes": ["The limits are from vacancies of Ca, Sb and O; interstitial Ca, Sb and O; the antisites O on Ca, O on Sb, Ca on O, Sb on O, Sb on Ca and Ca on Sb. Net charges are in brackets, with any spin. With its electrons paired, each is taken at its usual charges, or, if it has none, at growing charges of both signs, up to one that is too great for it, and beyond 4 only as far as its ions' full charges lead. Unpaired electrons are tried where one of those states has a level for them. A listed state needn't be the defect's stable one anywhere in the gap, and at a high charge may include carriers that the host traps beside it. The supercell has 72 atoms, and its images lie 10.1 Å apart. There, at one mean-value k-point, away from Γ, VASP relaxed 91 defect structures with PBEsol, and then, with r²SCAN, each defect's best at each charge that it held. A relaxation stops, often at its first step in the second functional, once it is predicted to gain under 4 meV more in the first or 8 meV in the second, and that gain is counted. One that runs out of steps may have up to 50 meV left. The size correction (after Kumagai and Oba) uses a static permittivity of 7.1 to 9.8 by axis.", "A limit is the Fermi level at which the first of these native defects costs nothing, and says nothing of whether a dopant dissolves or is shallow.", "The remaining notes are on the crystal's structure and ground state.", "The gap in r²SCAN is typically 20 to 30% too narrow, by our tests."], "caution": "Some of these results are doubtful; see the notes after them.", "structure": {"cell": {"a": 5.257, "c": 5.032}, "sites": [["Ca", "1a", 0, 0, 0], ["Sb", "2d", "1/3", "2/3", 0.5], ["O", "6k", 0.3682, 0, 0.2832]], "relaxed_in": "r²SCAN", "starting_structure": "a measured one from the Crystallography Open Database"}, "values": {"host_band_gap_eV": 4.78, "p_type_limit_above_valence_band_eV": 1.32, "n_type_limit_below_conduction_band_eV": -0.49, "growth_for_these_limits": "the best for each doping"}, "ground_state": {"method": "r²SCAN", "program": "our DFT code", "energy_above_hull_meV_per_atom": 0, "magnetic_order": "none"}, "notes_on_the_results": {"notes": ["Aligned by the mean electrostatic potential, HSE06's valence-band top lies 0.86 eV below r²SCAN's, and its conduction-band bottom 0.32 eV above r²SCAN's, whose gap is 3.59 eV with the supercell's settings. These values leave out spin–orbit coupling, which hardly changes the ground state's gap. The chemical potentials are bounded by the crystal's competing phases, calculated in our DFT code with r²SCAN at 0 K, and by O₂ at 1000 K and 1 bar, with free energies from CODATA and the NIST-JANAF tables. Any lower form of its own formula is ignored.", "p-type limit: 1.32 eV, counted from the valence-band top into the gap. With the Fermi level there, Sb on Ca (3+) costs nothing. This is in the growth that favours p-type doping most, with chemical potentials, counted from the elements at 0 K, of −6.22 eV for Ca, −2.90 eV for Sb and −1.10 eV for O, in equilibrium with O₂ gas at 1000 K and 1 bar and solid Ca₂Sb₂O₇ from the Materials Project.", "In that growth, with the Fermi level at the valence-band top, the formation energies, in the order in which the donors would pin it, are −3.95 eV for Sb on Ca (3+), −2.55 eV for interstitial Ca (2+), −2.16 eV for Sb on Ca (2+, spin 1/2), −1.92 eV for the O vacancy (2+), −4.60 eV for interstitial Sb (5+), −3.14 eV for interstitial Sb (4+, spin 1/2), −0.67 eV for Sb on Ca (+), −1.88 eV for interstitial Sb (3+), −2.49 eV for Ca on O (4+), −2.99 eV for Sb on O (5+), −2.44 eV for Sb on O (6+, spin 1/2), −1.03 eV for Ca on O (3+, spin 1/2), −1.32 eV for Sb on O (4+, spin 1/2), −2.08 eV for Sb on O (7+), 0.15 eV for Sb on O (3+), 0.69 eV for Ca on O (2+), 0.41 eV for the O vacancy (+, spin 1/2), 2.42 eV for interstitial Sb (2+, spin 1/2), 2.73 eV for Sb on O (2+, spin 1/2), 5.43 eV for O on Ca (3+, spin 1/2), 7.11 eV for O on Sb (3+, spin 1), 5.88 eV for O on Ca (2+), 7.47 eV for O on Sb (2+, spin 3/2), 4.00 eV for Ca on O (+, spin 1/2), 5.39 eV for Sb on O (+), 6.38 eV for O on Ca (+, spin 1/2) and 8.46 eV for O on Sb (+, spin 1). Where a defect costs more at a greater charge, by these energies it never takes that charge with the Fermi level in the gap. Sb on Ca (3+) has 6 O at 2.12 Å, where Ca had 6 O at 2.40 Å.", "n-type limit: −0.49 eV, counted from the conduction-band bottom into the gap, and so inside the band. Only with the Fermi level there would the Ca vacancy (2−) cost nothing. In a gap this wide, the error in that edge leaves it open whether n-type doping is hindered. This is in the growth that favours n-type doping most, with chemical potentials, counted from the elements at 0 K, of −5.19 eV for Ca, −0.31 eV for Sb and −2.14 eV for O, in equilibrium with solid Ca₂Sb₂O₇ from the Materials Project and solid Sb₂O₃ from the Materials Project.", "In that growth, with the Fermi level at the conduction-band bottom, the formation energies, in the order in which the acceptors would pin it, are 0.97 eV for the Ca vacancy (2−), 2.28 eV for Ca on Sb (3−), 2.27 eV for interstitial O (2−), 6.79 eV for the Sb vacancy (5−), 6.84 eV for the Sb vacancy (4−, spin 1/2), 4.04 eV for Ca on Sb (2−, spin 1/2), 10.65 eV for O on Sb (5−), 9.56 eV for O on Sb (4−, spin 1/2), 10.29 eV for O on Ca (4−), 9.33 eV for O on Sb (3−), 6.35 eV for O on Ca (2−), 3.42 eV for interstitial O (−, spin 1/2), 4.28 eV for the Ca vacancy (−, spin 1/2), 10.13 eV for O on Sb (2−, spin 1/2), 5.09 eV for Sb on O (−), 6.73 eV for O on Ca (−, spin 1/2) and 12.04 eV for O on Sb (−, spin 1). Where a defect costs more at a greater charge, by these energies it never takes that charge with the Fermi level in the gap. Around the Ca vacancy (2−), its 6 nearest O (at first 2.40 Å away) move about 0.05 Å outwards.", "HSE06 often falls short in a gap this wide. DD-RSH-CAM, a hybrid whose exact exchange follows the crystal's screening in r²SCAN, puts the band edges 6.7 eV apart, by our DFT code and without spin–orbit coupling. In oxides that is often 0.5 eV or more too wide. With its edges in place of HSE06's, the same defects would give a p-type limit of 2.70 eV and an n-type limit of 0.04 eV. In our tests on four oxides and nitrides, published n-type limits lay within about 0.2 eV of DD-RSH-CAM's, and three p-type ones between the two hybrids'.", "O on Ca (4+) is left out, since it doesn't hold that charge here, and takes electrons from the valence band or from distant atoms. O on Ca (3−), O on Sb (7−), O on Sb (6−), Ca on O (2−), Ca on O (−), Sb on O (3−) and Sb on O (2−) are left out, since each doesn't hold that charge here, and gives electrons to the conduction band or to distant atoms. Whether a defect holds a charge was tested only in PBEsol or r²SCAN, so a state that is left out might be held with the Fermi level between r²SCAN's band edge and HSE06's. The n-type limit lies beyond r²SCAN's own band edge, so such a state could pin the Fermi level sooner. A hole or an electron in a wide orbital that is made of a band's own states is taken to move with that band's edge from r²SCAN to HSE06. The formation energies above include that change, which is 0.32 eV for interstitial Sb (2+, spin 1/2)."]}, "run_times": {"this_property": ["Our DFT code, r²SCAN single point (9 atoms, 96 k-points): 4 s on 4 vCPUs (AMD EPYC).", "Our DFT code, HSE06 single point with band energies (9 atoms, 4×4×4 k-mesh, bands at 2 k-points): 21 s on 16 vCPUs (AMD EPYC).", "Our DFT code, r²SCAN single point with band energies (9 atoms, 150 k-points, bands at 4 k-points): 7 s on 4 vCPUs (AMD EPYC).", "Our DFT code, r²SCAN DFPT Γ-point phonons, permittivity and Born charges with their ground state (9 atoms, 96 k-points, further k-points of its own for the field's response): 13 s on 16 vCPUs (AMD EPYC).", "pydefect, finite-size charge corrections, 141 runs: 2 to 4 s each on 4 vCPUs, summing to 5.5 min.", "Our DFT code, r²SCAN DFPT permittivity and Born charges with their ground state (9 atoms, 96 k-points, further k-points of its own for the field's response): 30 s on 4 vCPUs (AMD EPYC).", "Our DFT code, RPA@r²SCAN dielectric matrix at one q-point with its ground state (9 atoms, 2×2×2 k-mesh, 1,081 empty bands, 150 eV screening cutoff): 10 s on 16 vCPUs (AMD EPYC).", "Our DFT code, DD-RSH-CAM single point (9 atoms, 4×4×4 k-mesh): 14 s on 16 vCPUs (AMD EPYC).", "Our DFT code, DD-RSH-CAM's screened stand-in single point with band energies (9 atoms, 4×4×4 k-mesh, bands at 2 k-points): 27 s on 16 vCPUs (AMD EPYC).", "Its runs, timed or not, include those on the perfect crystal, and any on an element, but not those behind its hull of competing phases."]}}